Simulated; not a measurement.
{"formula": "FeAl2S4", "space_group": "I-42m", "property": "band gap and magnetic moments under pressure", "method": {"name": "r²SCAN, from cells of slightly less and more volume with the shape and atoms relaxed, at 0 K", "program": "dft", "known_error": "In our tests of r²SCAN on nine mostly stiff crystals without moments, the gap's dE/d ln V was on average 1.0 eV from the measured one and its dE/dP 7 meV per GPa, though a soft crystal's error per GPa can be many times that, and those tests say nothing of a magnet's slopes."}, "notes": ["The remaining notes are on the crystal's structure and ground state.", "r²SCAN can choose the wrong magnetic order, or give one to a crystal that really has none."], "caution": "Some of these results are doubtful; see the notes after them.", "structure": {"cell": {"a": 5.166, "c": 10.981}, "sites": [["Fe", "2a", 0, 0, 0], ["Al", "4d", 0, 0.5, 0.25], ["S", "8i", 0.245, 0.245, 0.3726]], "relaxed_in": "r²SCAN", "starting_structure": "a calculated one from the Alexandria database"}, "values": {"gap_slope_with_pressure_meV_per_GPa": -5.8, "gap_slope_with_log_volume_eV": 0.28, "least_direct_gap_slope_with_log_volume_eV": 0.31, "log_moment_slope_with_log_volume": 0.06, "hydrostatic_bulk_modulus_GPa": 49.1}, "ground_state": {"method": "r²SCAN", "program": "dft", "energy_above_hull_meV_per_atom": 0, "band_gap_eV": 1.07, "magnetic_order": "antiferromagnetic"}, "notes_on_the_results": {"notes": ["With 2% less and more volume (steps of 0.02 in ln V), and the shape and atoms relaxed, in the same magnetic order, the pressure changes by +1.02 and −0.94 GPa, which is a bulk modulus of 49.1 GPa. Each 1% of volume changes a by 0.29% and c by 0.42%.", "The r²SCAN gap changes by −6 meV when squeezed and by +5 meV when stretched, so dE/d ln V is 0.28 eV and dE/dP is −5.8 meV per GPa.", "The least direct gap changes by −6 meV when squeezed and by +6 meV when stretched, so its dE/d ln V is 0.31 eV and its dE/dP is −6.2 meV per GPa.", "The integral of the spin density's size, which is 0.57 μB per atom, changes by −0.12% when squeezed and by +0.11% when stretched, so d ln m/d ln V is 0.06.", "A slope of under 1 eV in the volume is within the method's error, so even its sign is unsure.", "The remaining notes are on the crystal's structure and ground state.", "Without a U, the gap in r²SCAN of a compound with moments on an open d shell can be several times too narrow."]}, "run_times": {"this_property": ["r²SCAN relaxation in a fixed cell, 7 runs (14 atoms, 144 k-points, spin-polarised): from 18 s to 46 s (both of those: 3 steps) on 16 vCPUs, summing to 3.1 min.", "r²SCAN single point with band energies, 3 runs (14 atoms, 144 k-points, spin-polarised): from 15 s (bands at 41 k-points) to 42 s (bands at 51 k-points) on 16 vCPUs (Intel Xeon), summing to 81 s.", "Together these used 72 vCPU-minutes."]}}